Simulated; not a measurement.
{"material": "amorphous SiO₂/largely crystalline HfO₂ with an oxide layer of 50% Sc and 50% Sr", "family": "dipole layers between amorphous silica and largely crystalline hafnia", "design": {"dopant": "Sr", "codopant": "Sc", "share": 50}, "added_cations_1e14_per_cm2": {"Sc": 3.63, "Sr": 3.63}, "method": "Learned potentials made this structure. NEP89 quenched the two films, and PET-MAD relaxed them, and then, with every mass set to 25 u, melted the middle of the stack at 5000 K, held it at 3200 K for 4.5 ps, cooled it to 1400 K in 9 ps and then to 100 K, and relaxed it. r²SCAN at 500 eV (PAW, Γ point, dipole correction) then relaxed it for up to 12 steps, towards 0.12 eV/Å. Atoms tagged 0 stayed where the potentials put them, and those tagged 2 moved as one body. The undoped stacks' and crystalline oxides' values were calculated beforehand in the DFT code, with the same PAW files. A threshold shift is the vacuum step of a blank, which is the same stack with a layer of HfO₂, less this stack's.", "check_against_measurements": "This method missed its check: for six elements, differences between mean shifts were 0.32 V off, where 0.25 was allowed and predicting no change gives 0.44. That supports a large change's direction, and not its size. The other quantities are unchecked. Measured with Sc alone, in other stacks: −0.05 V for a whole film of its oxide, with fixed charge taken out (Adachi et al., ECS Transactions 11(4), 157, 2007). Measured with Sr alone, in other stacks: the most negative of five caps of unknown dose (Kirsch et al., Applied Physics Letters, 2008), whose shifts were 0.25 to 0.6 V in size (Sivasubramani et al., VLSI Symposium 2007).", "limits": "There is no silicon channel, gate metal or fixed charge, and the layer was put at the interface by hand. The potentials have no explicit long-range electrostatics. PET-MAD's energies favour large dipoles more than r²SCAN's do, so it probably exaggerates differences between layers. The slab's free faces can set its gap. The melt's height is fixed by an assumed volume for each oxide, which the added thickness mostly repeats.", "note": "This is one small glass. Its step scatters from glass to glass by 0.6 to 1.2 V, depending on the layer, so only the mean of many is a prediction. A state's shares are as the DFT code divides it among the atoms, and another division would give other shares.", "zero_of_the_shifts": "The blank only adds HfO₂ to HfO₂, which should shift nothing, yet its vacuum step lies 0.26 ± 0.05 V from that of the stack with no layer, for an unknown cause. So the zero of these shifts is unsure by about that much, and those from the blank were mostly more negative than the measured ones.", "threshold_shift_of_all_cells_V": {"mean": -0.715, "standard_error": 0.079, "cells": 128, "mean_from_the_stack_with_no_layer": -0.45}, "r2SCAN": {"vacuum_step_hafnia_less_silica_eV": -2.013, "slab_gap_eV": 3.244, "highest_filled_state_shares": {"O": 0.94, "Si": 0.04, "Hf": 0.0, "Sc": 0.0, "Sr": 0.02}, "lowest_empty_state_shares": {"O": 0.41, "Si": 0.0, "Hf": 0.55, "Sc": 0.04, "Sr": 0.0}, "threshold_shift_V": 0.333, "largest_force_left_eV_per_angstrom": 0.065, "dopants": {"Sc": {"effective_coordination_number": 4.67, "oxygen_bond_angstrom": 2.065, "share_of_its_oxygens_on_Si": 0.59, "share_of_its_oxygens_on_Hf": 0.47}, "Sr": {"effective_coordination_number": 5.08, "oxygen_bond_angstrom": 2.521, "share_of_its_oxygens_on_Si": 0.84, "share_of_its_oxygens_on_Hf": 0.21}}, "Si_O_Si_bridges": 39, "oxygens_on_one_Si": 18, "O_O_bonds": 0}, "structure_from_the_learned_potentials": {"cell_angstrom": [10.5, 10.5, 29.0], "elements": "O O Si O O Si O Si Si O O O Si O O O O O O O O O O Si O O O O O Si Si O Si Si O O O O Si O O O O Si Si O Si Si Si O O Si Si O Si O O O Si O O O Si O Si O O Si O O O Si O O Hf O O O Hf O Hf O O O O O O Hf O O Hf O O O O O Hf O Hf O Hf O Hf O Hf Hf O Hf Hf Hf O Hf O O Hf O O Hf O Hf O Hf O O O O O O O O Hf Hf O Hf O O O O Hf O Hf O O O Sc Sr Sc O Sr O Sr O O O Sc O O O Sc O Sr O", "tags": "101110010000011110111100011001100101111000100010100000101101001000011010121221211211122112111121122211222212222121212122112212211112111222211212111111111111111111", "positions_angstrom": [[8.344, 8.27, 12.545], [4.267, 9.809, 8.835], [5.094, 2.86, 15.268], [5.944, 1.481, 15.634], [9.704, 3.778, 13.841], [1.011, 0.326, 6.788], [6.202, 9.382, 6.915], [0.332, 0.031, 13.93], [4.406, 6.244, 7.257], [1.91, 1.123, 5.686], [3.037, 5.492, 7.647], [6.726, 3.792, 5.227], [10.164, 8.204, 6.675], [1.152, 6.403, 10.016], [6.978, 1.81, 11.508], [3.595, 2.68, 14.784], [8.711, 3.775, 11.349], [7.624, 4.59, 7.645], [2.269, 9.327, 10.5], [10.135, 9.084, 14.451], [3.141, 1.273, 10.172], [5.212, 4.102, 16.397], [8.337, 10.475, 7.905], [10.288, 6.881, 9.217], [7.386, 8.302, 8.954], [2.079, 4.02, 9.441], [0.422, 8.208, 11.949], [5.408, 3.419, 7.509], [9.9, 5.67, 8.211], [1.88, 8.953, 12.014], [8.743, 9.425, 13.642], [10.489, 1.35, 7.493], [3.357, 1.663, 6.213], [1.788, 5.037, 10.674], [8.288, 2.269, 6.574], [0.706, 4.279, 11.62], [3.036, 5.238, 11.698], [0.755, 6.774, 17.698], [9.569, 7.385, 11.912], [9.252, 4.658, 5.723], [2.946, 2.609, 7.494], [0.332, 9.541, 6.062], [1.624, 10.258, 12.98], [2.288, 4.052, 7.823], [7.985, 3.82, 6.255], [8.599, 2.178, 9.209], [7.752, 2.759, 10.502], [4.647, 9.438, 7.294], [2.839, 10.426, 9.407], [0.233, 6.815, 6.04], [1.908, 10.267, 8.012], [6.268, 4.406, 8.498], [8.918, 1.454, 7.812], [4.84, 5.424, 5.891], [1.971, 6.35, 16.607], [10.433, 8.205, 8.289], [2.947, 7.973, 12.715], [6.495, 3.741, 9.924], [7.622, 9.087, 7.569], [9.174, 6.972, 10.409], [4.16, 0.255, 6.441], [5.475, 5.844, 8.465], [9.8, 4.379, 12.371], [4.175, 7.852, 7.047], [10.364, 5.351, 6.679], [8.543, 8.26, 6.516], [1.026, 4.237, 6.822], [6.162, 5.175, 13.641], [4.888, 5.954, 14.344], [4.233, 2.712, 5.297], [0.388, 1.125, 15.041], [5.255, 3.833, 5.912], [6.352, 5.569, 12.134], [6.639, 0.792, 23.712], [6.924, 2.52, 19.701], [6.642, 4.291, 23.722], [1.388, 0.789, 23.713], [5.878, 8.031, 16.503], [2.684, 9.532, 23.344], [9.019, 7.316, 16.188], [6.796, 5.987, 19.58], [9.409, 2.539, 21.953], [8.084, 0.717, 19.926], [5.909, 3.519, 13.89], [5.59, 9.896, 18.112], [9.081, 7.791, 23.765], [6.687, 6.038, 21.761], [4.262, 4.138, 18.342], [5.508, 4.31, 20.068], [6.684, 9.541, 21.755], [1.631, 6.032, 19.594], [0.26, 0.784, 20.118], [2.74, 0.819, 20.056], [5.59, 7.899, 19.997], [6.688, 2.548, 21.759], [1.567, 5.925, 15.076], [9.301, 4.097, 18.286], [1.436, 6.035, 21.761], [2.686, 2.535, 23.347], [6.64, 7.792, 23.714], [6.942, 9.508, 19.639], [8.011, 4.272, 19.942], [7.935, 9.538, 23.339], [4.156, 9.534, 21.953], [0.022, 0.789, 22.239], [7.936, 2.537, 23.343], [7.722, 5.527, 17.801], [7.936, 6.038, 23.346], [2.685, 6.033, 23.348], [0.021, 7.788, 22.24], [3.829, 7.785, 23.771], [4.17, 0.867, 18.676], [3.834, 4.284, 23.773], [0.259, 2.431, 18.127], [5.27, 7.786, 22.243], [0.33, 7.746, 20.066], [4.158, 6.036, 21.96], [9.527, 0.805, 18.498], [1.388, 7.785, 23.716], [0.025, 4.289, 22.243], [2.807, 4.303, 19.891], [1.667, 9.436, 19.614], [9.08, 0.786, 23.764], [9.407, 9.539, 21.948], [2.869, 7.626, 19.504], [3.828, 0.78, 23.766], [1.438, 2.545, 21.76], [2.977, 2.44, 18.037], [0.222, 4.406, 19.86], [5.545, 0.746, 20.202], [4.374, 8.081, 18.033], [5.275, 4.288, 22.247], [8.233, 2.414, 18.054], [1.638, 2.574, 19.64], [5.462, 2.449, 18.356], [4.161, 2.538, 21.96], [1.434, 9.536, 21.757], [9.084, 4.286, 23.767], [5.27, 0.786, 22.241], [9.976, 4.52, 16.498], [9.518, 7.998, 17.916], [1.391, 4.288, 23.721], [8.074, 7.757, 19.367], [9.408, 6.038, 21.957], [9.443, 5.704, 15.073], [4.482, 2.644, 11.481], [6.261, 6.04, 16.347], [7.481, 9.895, 14.479], [7.921, 1.996, 13.866], [9.447, 0.265, 12.941], [6.228, 7.449, 10.642], [8.201, 9.811, 17.682], [5.153, 6.065, 18.206], [9.64, 6.012, 12.791], [6.628, 9.939, 16.272], [3.084, 9.724, 18.116], [7.396, 5.493, 14.706], [2.503, 5.11, 17.546], [3.083, 6.231, 13.532], [3.14, 7.445, 16.566], [1.45, 3.047, 15.808], [0.245, 9.631, 18.127]]}, "structure_after_r2SCAN": {"cell_angstrom": [10.5, 10.5, 29.0], "elements": "O O Si O O Si O Si Si O O O Si O O O O O O O O O O Si O O O O O Si Si O Si Si O O O O Si O O O O Si Si O Si Si Si O O Si Si O Si O O O Si O O O Si O Si O O Si O O O Si O O Hf O O O Hf O Hf O O O O O O Hf O O Hf O O O O O Hf O Hf O Hf O Hf O Hf Hf O Hf Hf Hf O Hf O O Hf O O Hf O Hf O Hf O O O O O O O O Hf Hf O Hf O O O O Hf O Hf O O O Sc Sr Sc O Sr O Sr O O O Sc O O O Sc O Sr O", "tags": "101110010000011110111100011001100101111000100010100000101101001000011010121221211211122112111121122211222212222121212122112212211112111222211212111111111111111111", "positions_angstrom": [[8.284, 8.294, 12.461], [4.267, 9.809, 8.835], [4.77, 2.98, 14.812], [5.551, 1.572, 15.201], [9.687, 3.763, 13.76], [1.011, 0.326, 6.788], [6.202, 9.382, 6.915], [0.231, 0.047, 13.893], [4.406, 6.244, 7.257], [1.91, 1.123, 5.686], [3.037, 5.492, 7.647], [6.726, 3.792, 5.227], [10.164, 8.204, 6.675], [1.164, 6.426, 9.984], [6.824, 1.626, 11.363], [3.307, 2.857, 14.189], [8.49, 3.601, 11.464], [7.624, 4.59, 7.645], [2.166, 9.319, 10.448], [9.97, 9.133, 14.42], [3.061, 1.254, 10.148], [4.832, 4.19, 15.957], [8.337, 10.475, 7.905], [10.288, 6.881, 9.217], [7.386, 8.302, 8.954], [2.107, 4.007, 9.441], [0.386, 8.126, 11.983], [5.408, 3.419, 7.509], [9.9, 5.67, 8.211], [1.802, 8.963, 11.97], [8.636, 9.487, 13.517], [10.489, 1.35, 7.493], [3.357, 1.663, 6.213], [1.689, 5.024, 10.63], [8.288, 2.269, 6.574], [0.488, 4.246, 11.389], [2.857, 5.211, 11.728], [0.4, 7.018, 17.215], [9.484, 7.384, 11.841], [9.252, 4.658, 5.723], [2.946, 2.609, 7.494], [0.332, 9.541, 6.062], [1.529, 10.235, 12.969], [2.288, 4.052, 7.823], [7.985, 3.82, 6.255], [8.599, 2.178, 9.209], [7.621, 2.637, 10.446], [4.647, 9.438, 7.294], [2.805, 10.408, 9.392], [0.233, 6.815, 6.04], [1.908, 10.267, 8.012], [6.268, 4.406, 8.498], [8.918, 1.454, 7.812], [4.84, 5.424, 5.891], [1.596, 6.507, 16.195], [10.433, 8.205, 8.289], [2.956, 8.041, 12.603], [6.434, 3.676, 9.895], [7.622, 9.087, 7.569], [9.147, 6.983, 10.342], [4.16, 0.255, 6.441], [5.475, 5.844, 8.465], [9.673, 4.329, 12.275], [4.175, 7.852, 7.047], [10.364, 5.351, 6.679], [8.543, 8.26, 6.516], [1.026, 4.237, 6.822], [6.03, 5.249, 13.274], [4.824, 6.075, 14.046], [4.233, 2.712, 5.297], [0.272, 1.106, 15.037], [5.255, 3.833, 5.912], [6.238, 5.737, 11.806], [6.224, 0.895, 23.239], [6.521, 2.603, 19.236], [6.227, 4.394, 23.249], [0.973, 0.893, 23.24], [5.521, 8.151, 16.069], [2.268, 9.635, 22.87], [8.477, 7.402, 15.794], [6.411, 6.087, 19.139], [8.994, 2.643, 21.48], [7.686, 0.82, 19.466], [5.687, 3.612, 13.487], [5.181, 10.01, 17.651], [8.665, 7.895, 23.292], [6.272, 6.141, 21.287], [3.892, 4.26, 17.887], [5.106, 4.423, 19.597], [6.269, 9.645, 21.282], [1.244, 6.138, 19.132], [-0.141, 0.871, 19.657], [2.338, 0.925, 19.572], [5.177, 8.011, 19.519], [6.273, 2.651, 21.285], [1.197, 6.013, 14.694], [8.912, 4.175, 17.92], [1.021, 6.139, 21.287], [2.271, 2.639, 22.873], [6.225, 7.896, 23.24], [6.536, 9.623, 19.179], [7.605, 4.343, 19.548], [7.52, 9.641, 22.866], [3.741, 9.637, 21.48], [-0.393, 0.893, 21.766], [7.521, 2.641, 22.87], [7.386, 5.604, 17.418], [7.521, 6.142, 22.872], [2.269, 6.137, 22.875], [-0.394, 7.892, 21.766], [3.414, 7.889, 23.297], [3.752, 0.972, 18.19], [3.419, 4.387, 23.299], [-0.141, 2.54, 17.723], [4.855, 7.889, 21.769], [-0.074, 7.846, 19.596], [3.743, 6.139, 21.486], [9.146, 0.909, 18.035], [0.972, 7.889, 23.242], [-0.39, 4.392, 21.77], [2.422, 4.406, 19.446], [1.257, 9.532, 19.136], [8.665, 0.889, 23.291], [8.992, 9.643, 21.474], [2.483, 7.714, 19.034], [3.413, 0.884, 23.293], [1.023, 2.649, 21.286], [2.582, 2.574, 17.562], [-0.168, 4.518, 19.45], [5.129, 0.84, 19.724], [4.008, 8.182, 17.567], [4.86, 4.391, 21.774], [7.826, 2.512, 17.587], [1.256, 2.689, 19.184], [5.057, 2.551, 17.905], [3.745, 2.642, 21.486], [1.019, 9.64, 21.283], [8.668, 4.39, 23.293], [4.854, 0.889, 21.767], [9.772, 4.73, 16.279], [9.088, 8.119, 17.474], [0.976, 4.392, 23.248], [7.664, 7.864, 18.94], [8.993, 6.142, 21.483], [9.22, 5.813, 14.807], [4.232, 2.724, 11.446], [6.015, 6.19, 15.908], [7.316, 10.036, 14.205], [7.72, 2.062, 13.61], [9.403, 0.307, 12.846], [5.924, 7.72, 10.514], [7.793, 9.901, 17.254], [4.814, 6.174, 17.722], [9.465, 5.963, 12.644], [6.22, 10.057, 15.842], [2.684, 9.801, 17.651], [7.238, 5.424, 14.38], [2.118, 5.29, 17.164], [2.939, 6.319, 13.441], [2.833, 7.518, 16.025], [1.154, 3.213, 15.397], [-0.162, 9.74, 17.681]]}, "run_times": ["melt and quench of 2 cells with the learned potential PET-MAD, 64 runs (162 atoms): 1,805 to 4,701 s each on 4 vCPUs (AMD EPYC, Intel Xeon).", "r²SCAN relaxation, 128 runs (162 atoms): 118 to 1,779 s each on 16 vCPUs (AMD EPYC, Intel Xeon).", "HSE06 single point, 4 runs (162 atoms): 430 to 992 s each on 16 vCPUs (AMD EPYC, Intel Xeon)."]}